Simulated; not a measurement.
{"material": "amorphous SiO₂/largely crystalline HfO₂ with an oxide layer of 75% Mg and 25% Sr", "family": "dipole layers between amorphous silica and largely crystalline hafnia", "design": {"dopant": "Sr", "codopant": "Mg", "share": 75}, "added_cations_1e14_per_cm2": {"Mg": 5.44, "Sr": 1.81}, "method": "Learned potentials made this structure. NEP89 quenched the two films, and PET-MAD relaxed them, and then, with every mass set to 25 u, melted the middle of the stack at 5000 K, held it at 3200 K for 4.5 ps, cooled it to 1400 K in 9 ps and then to 100 K, and relaxed it. r²SCAN at 500 eV (PAW, Γ point, dipole correction) then relaxed it for up to 12 steps, towards 0.12 eV/Å. Atoms tagged 0 stayed where the potentials put them, and those tagged 2 moved as one body. The undoped stacks' and crystalline oxides' values were calculated beforehand in the DFT code, with the same PAW files. A threshold shift is the vacuum step of a blank, which is the same stack with a layer of HfO₂, less this stack's.", "check_against_measurements": "This method missed its check: for six elements, differences between mean shifts were 0.32 V off, where 0.25 was allowed and predicting no change gives 0.44. That supports a large change's direction, and not its size. The other quantities are unchecked. Measured with Sr alone, in other stacks: the most negative of five caps of unknown dose (Kirsch et al., Applied Physics Letters, 2008), whose shifts were 0.25 to 0.6 V in size (Sivasubramani et al., VLSI Symposium 2007).", "limits": "There is no silicon channel, gate metal or fixed charge, and the layer was put at the interface by hand. The potentials have no explicit long-range electrostatics. PET-MAD's energies favour large dipoles more than r²SCAN's do, so it probably exaggerates differences between layers. The slab's free faces can set its gap. The melt's height is fixed by an assumed volume for each oxide, which the added thickness mostly repeats.", "note": "This is one small glass. Its step scatters from glass to glass by 0.6 to 1.2 V, depending on the layer, so only the mean of many is a prediction. A state's shares are as the DFT code divides it among the atoms, and another division would give other shares.", "zero_of_the_shifts": "The blank only adds HfO₂ to HfO₂, which should shift nothing, yet its vacuum step lies 0.26 ± 0.05 V from that of the stack with no layer, for an unknown cause. So the zero of these shifts is unsure by about that much, and those from the blank were mostly more negative than the measured ones.", "threshold_shift_of_all_cells_V": {"mean": -0.595, "standard_error": 0.08, "cells": 128, "mean_from_the_stack_with_no_layer": -0.33}, "r2SCAN": {"vacuum_step_hafnia_less_silica_eV": -2.463, "slab_gap_eV": 3.123, "highest_filled_state_shares": {"O": 0.94, "Si": 0.04, "Hf": 0.0, "Mg": 0.01, "Sr": 0.0}, "lowest_empty_state_shares": {"O": 0.39, "Si": 0.0, "Hf": 0.61, "Mg": 0.0, "Sr": 0.0}, "threshold_shift_V": 0.871, "largest_force_left_eV_per_angstrom": 0.114, "dopants": {"Mg": {"effective_coordination_number": 4.42, "oxygen_bond_angstrom": 2.012, "share_of_its_oxygens_on_Si": 0.42, "share_of_its_oxygens_on_Hf": 0.74}, "Sr": {"effective_coordination_number": 4.4, "oxygen_bond_angstrom": 2.531, "share_of_its_oxygens_on_Si": 0.3, "share_of_its_oxygens_on_Hf": 0.7}}, "Si_O_Si_bridges": 43, "oxygens_on_one_Si": 10, "O_O_bonds": 0}, "structure_from_the_learned_potentials": {"cell_angstrom": [10.5, 10.5, 28.0], "elements": "O O O Si O Si O Si O O O Si Si O Si O Si O O Si O O O Si Si O O O Si Si O Si O Si O Si O Si O Si O O Si O Si O O O O Si O O O O O O O O O O Si O Si O Si O O O O O Si O O O O O Hf O Hf Hf Hf Hf O O O O Hf O O Hf O O Hf O O Hf O O Hf O O O Hf O O O O Hf O Hf Hf O O O Hf O Hf O Hf O Hf O O Hf O O O O O O O O O O Hf Hf O Hf O Hf O O Hf O O Mg O Sr Mg O Mg O Sr O O O Mg Mg Mg O", "tags": "0001011001011100000101101101110001101010100110110100101011000011010100011111211122112121222222122211211121212212221112121112222121121121221221121111111111111111", "positions_angstrom": [[5.747, 2.725, 7.514], [1.735, 3.892, 5.546], [0.318, 4.396, 7.692], [6.378, 2.887, 9.01], [6.294, 5.914, 7.374], [4.668, 3.36, 11.532], [1.607, 4.313, 9.971], [0.259, 4.372, 6.065], [9.318, 0.576, 5.284], [9.695, 5.055, 10.195], [5.131, 6.697, 5.278], [1.244, 9.634, 11.769], [0.452, 5.137, 9.15], [8.777, 1.334, 12.184], [8.843, 1.992, 5.944], [10.344, 5.91, 5.662], [7.461, 5.685, 8.476], [9.013, 8.357, 5.924], [1.593, 8.544, 7.648], [6.543, 10.406, 10.407], [6.5, 4.325, 5.323], [5.808, 9.257, 9.47], [10.163, 9.749, 12.162], [5.953, 2.95, 5.925], [1.716, 8.1, 9.2], [8.074, 4.372, 12.105], [3.918, 0.04, 8.511], [1.593, 6.213, 11.932], [2.034, 7.083, 13.228], [4.369, 8.983, 8.831], [9.634, 3.344, 5.454], [9.035, 6.769, 6.126], [1.346, 0.962, 8.316], [1.79, 4.649, 11.539], [4.056, 1.894, 11.775], [6.416, 5.857, 5.745], [1.038, 9.149, 10.226], [2.049, 9.017, 6.165], [6.704, 1.405, 9.6], [10.226, 0.905, 8.347], [7.403, 6.246, 10.004], [4.352, 7.884, 7.617], [3.193, 3.701, 6.274], [1.008, 6.655, 9.124], [8.476, 5.718, 11.172], [0.735, 9.336, 5.308], [3.256, 8.214, 9.752], [5.515, 3.847, 12.834], [9.304, 1.963, 7.513], [3.081, 1.303, 12.957], [8.743, 6.346, 7.698], [9.842, 10.011, 7.62], [2.111, 8.605, 12.663], [4.4, 3.028, 5.361], [8.074, 9.823, 10.465], [3.531, 5.275, 6.755], [5.297, 3.542, 10.074], [3.388, 4.388, 11.877], [7.236, 1.981, 5.609], [2.794, 10.474, 6.273], [9.833, 9.723, 6.02], [7.792, 6.409, 5.17], [9.215, 0.192, 11.167], [3.728, 0.286, 13.997], [3.943, 6.858, 6.381], [9.941, 1.014, 9.94], [7.516, 4.09, 8.793], [8.858, 6.856, 12.179], [2.828, 7.73, 5.568], [3.059, 2.506, 7.396], [2.815, 0.906, 7.626], [5.962, 10.488, 11.857], [9.122, 8.236, 19.187], [1.849, 0.73, 17.993], [9.458, 0.61, 18.326], [2.164, 3.005, 19.202], [0.415, 5.679, 22.399], [1.886, 6.069, 17.768], [0.433, 1.978, 18.628], [9.009, 9.503, 17.184], [2.166, 8.344, 21.294], [7.414, 5.68, 22.399], [5.668, 2.501, 19.069], [7.039, 5.068, 18.064], [7.416, 6.932, 20.816], [7.609, 7.917, 16.958], [9.164, 8.343, 21.297], [4.395, 10.39, 17.679], [7.413, 4.208, 21.011], [5.662, 3.092, 21.301], [0.414, 9.458, 21.012], [9.163, 4.532, 22.826], [7.416, 0.428, 22.405], [7.412, 1.682, 20.824], [7.106, 10.313, 17.868], [0.415, 0.427, 22.406], [5.669, 9.78, 22.827], [2.165, 4.53, 22.829], [3.671, 1.452, 18.619], [3.392, 6.39, 13.883], [7.417, 9.461, 21.008], [5.677, 7.786, 18.967], [7.593, 6.861, 18.674], [9.414, 2.916, 14.192], [5.66, 1.724, 22.778], [2.325, 4.574, 15.489], [2.163, 6.972, 22.767], [8.877, 4.224, 17.17], [5.664, 6.975, 22.769], [3.913, 5.68, 22.397], [5.557, 3.815, 17.32], [3.911, 4.207, 21.009], [9.162, 9.779, 22.83], [9.166, 1.722, 22.778], [3.835, 4.387, 14.158], [9.466, 5.863, 18.208], [7.368, 3.708, 14.036], [2.162, 1.72, 22.78], [0.464, 7.241, 18.606], [5.662, 4.534, 22.823], [5.716, 9.047, 16.94], [4.265, 5.11, 18.118], [5.99, 9.455, 15.149], [2.162, 3.09, 21.304], [0.414, 6.931, 20.814], [3.915, 6.932, 20.814], [2.167, 9.778, 22.824], [3.88, 7.796, 16.76], [9.167, 6.973, 22.771], [9.081, 2.995, 19.169], [8.296, 4.955, 15.44], [0.414, 1.68, 20.822], [2.205, 8.159, 19.241], [3.855, 2.688, 17.111], [9.162, 3.092, 21.303], [3.753, 6.954, 18.598], [3.912, 1.681, 20.822], [5.667, 8.344, 21.295], [0.259, 3.291, 17.066], [3.917, 0.427, 22.405], [3.919, 9.46, 21.011], [7.423, 2.72, 17.065], [7.56, 1.558, 18.694], [0.414, 4.207, 21.012], [0.828, 3.807, 12.489], [8.704, 1.064, 14.17], [1.062, 7.167, 14.525], [9.118, 7.65, 14.293], [5.705, 0.244, 13.729], [6.897, 1.841, 14.246], [2.369, 4.129, 17.464], [5.475, 4.29, 15.332], [2.493, 9.896, 16.042], [2.679, 2.614, 13.892], [1.861, 0.608, 12.095], [0.276, 8.485, 17.086], [9.585, 3.085, 12.113], [0.841, 3.441, 14.516], [2.392, 6.528, 15.848], [9.159, 10.068, 15.34]]}, "structure_after_r2SCAN": {"cell_angstrom": [10.5, 10.5, 28.0], "elements": "O O O Si O Si O Si O O O Si Si O Si O Si O O Si O O O Si Si O O O Si Si O Si O Si O Si O Si O Si O O Si O Si O O O O Si O O O O O O O O O O Si O Si O Si O O O O O Si O O O O O Hf O Hf Hf Hf Hf O O O O Hf O O Hf O O Hf O O Hf O O Hf O O O Hf O O O O Hf O Hf Hf O O O Hf O Hf O Hf O Hf O O Hf O O O O O O O O O O Hf Hf O Hf O Hf O O Hf O O Mg O Sr Mg O Mg O Sr O O O Mg Mg Mg O", "tags": "0001011001011100000101101101110001101010100110110100101011000011010100011111211122112121222222122211211121212212221112121112222121121121221221121111111111111111", "positions_angstrom": [[5.747, 2.725, 7.514], [1.735, 3.892, 5.546], [0.318, 4.396, 7.692], [6.366, 2.918, 8.988], [6.294, 5.914, 7.374], [4.59, 3.499, 11.403], [1.571, 4.4, 9.937], [0.259, 4.372, 6.065], [9.318, 0.576, 5.284], [9.646, 5.077, 10.145], [5.131, 6.697, 5.278], [1.2, 9.817, 11.67], [0.406, 5.192, 9.107], [8.759, 1.496, 12.124], [8.843, 1.992, 5.944], [10.344, 5.91, 5.662], [7.461, 5.685, 8.476], [9.013, 8.357, 5.924], [1.593, 8.544, 7.648], [6.487, 10.459, 10.355], [6.5, 4.325, 5.323], [5.809, 9.262, 9.439], [10.133, 9.851, 12.115], [5.953, 2.95, 5.925], [1.688, 8.135, 9.198], [8.01, 4.52, 12.029], [3.918, 0.04, 8.511], [1.592, 6.434, 11.769], [2.038, 7.319, 13.048], [4.357, 8.98, 8.826], [9.634, 3.344, 5.454], [9.035, 6.769, 6.126], [1.346, 0.962, 8.316], [1.734, 4.844, 11.473], [3.937, 2.057, 11.653], [6.416, 5.857, 5.745], [1.021, 9.256, 10.156], [2.049, 9.017, 6.165], [6.7, 1.447, 9.569], [10.226, 0.905, 8.347], [7.356, 6.309, 9.966], [4.352, 7.884, 7.617], [3.193, 3.701, 6.274], [0.916, 6.722, 9.111], [8.464, 5.829, 11.098], [0.735, 9.336, 5.308], [3.232, 8.215, 9.746], [5.456, 3.988, 12.677], [9.304, 1.963, 7.513], [2.963, 1.51, 12.85], [8.743, 6.346, 7.698], [9.842, 10.011, 7.62], [2.163, 8.846, 12.528], [4.4, 3.028, 5.361], [8.015, 9.897, 10.521], [3.531, 5.275, 6.755], [5.242, 3.626, 9.961], [3.338, 4.562, 11.774], [7.236, 1.981, 5.609], [2.794, 10.474, 6.273], [9.833, 9.723, 6.02], [7.792, 6.409, 5.17], [9.164, 0.301, 11.154], [3.628, 0.493, 13.878], [3.943, 6.858, 6.381], [9.919, 1.053, 9.919], [7.516, 4.09, 8.793], [8.939, 6.979, 12.038], [2.828, 7.73, 5.568], [3.059, 2.506, 7.396], [2.815, 0.906, 7.626], [5.813, 10.609, 11.752], [9.08, 8.557, 18.882], [1.793, 1.063, 17.674], [9.412, 0.949, 18.02], [2.114, 3.332, 18.89], [0.371, 6.012, 22.074], [1.861, 6.375, 17.519], [0.389, 2.315, 18.297], [8.956, 9.804, 16.939], [2.122, 8.677, 20.969], [7.37, 6.013, 22.074], [5.633, 2.822, 18.766], [7.017, 5.375, 17.773], [7.371, 7.265, 20.49], [7.566, 8.22, 16.683], [9.12, 8.676, 20.972], [4.332, 10.705, 17.341], [7.368, 4.541, 20.686], [5.617, 3.425, 20.976], [0.369, 9.792, 20.686], [9.118, 4.865, 22.501], [7.371, 0.761, 22.08], [7.368, 2.014, 20.498], [7.054, 10.649, 17.567], [0.37, 0.76, 22.08], [5.624, 10.114, 22.501], [2.12, 4.863, 22.504], [3.626, 1.755, 18.282], [3.394, 6.616, 13.683], [7.373, 9.794, 20.683], [5.64, 8.117, 18.675], [7.558, 7.163, 18.369], [9.305, 3.151, 14.155], [5.615, 2.057, 22.452], [2.309, 4.855, 15.29], [2.118, 7.305, 22.442], [8.846, 4.554, 16.835], [5.62, 7.308, 22.444], [3.869, 6.013, 22.072], [5.523, 4.141, 17.066], [3.866, 4.54, 20.684], [9.118, 10.112, 22.504], [9.121, 2.055, 22.452], [3.783, 4.607, 13.966], [9.432, 6.187, 17.892], [7.26, 3.943, 13.9], [2.117, 2.053, 22.455], [0.428, 7.552, 18.304], [5.617, 4.867, 22.498], [5.672, 9.351, 16.648], [4.232, 5.439, 17.843], [6.034, 9.667, 14.87], [2.118, 3.422, 20.979], [0.37, 7.264, 20.489], [3.87, 7.265, 20.488], [2.122, 10.111, 22.499], [3.854, 8.095, 16.476], [9.122, 7.306, 22.446], [9.048, 3.335, 18.846], [8.261, 5.363, 15.165], [0.37, 2.013, 20.497], [2.165, 8.505, 18.921], [3.832, 3.008, 16.807], [9.118, 3.425, 20.978], [3.717, 7.284, 18.312], [3.867, 2.014, 20.497], [5.623, 8.677, 20.97], [0.238, 3.603, 16.713], [3.872, 0.76, 22.079], [3.874, 9.793, 20.685], [7.391, 3.053, 16.735], [7.526, 1.892, 18.366], [0.37, 4.54, 20.687], [0.756, 4.086, 12.475], [8.572, 1.315, 14.075], [1.055, 7.421, 14.335], [9.043, 7.841, 14.126], [5.594, 0.506, 13.572], [6.774, 2.073, 14.102], [2.377, 4.452, 17.223], [5.47, 4.621, 15.098], [2.337, 10.09, 15.794], [2.599, 2.824, 13.777], [1.726, 0.825, 12.01], [0.242, 8.803, 16.811], [9.553, 3.266, 12.062], [0.759, 3.69, 14.488], [2.414, 6.793, 15.605], [9.159, 10.315, 15.111]]}, "run_times": ["melt and quench of 2 cells with the learned potential PET-MAD, 64 runs (160 atoms): 2,382 to 5,599 s each on 4 vCPUs (AMD EPYC, Intel Xeon).", "r²SCAN relaxation, 128 runs (160 atoms): 110 to 929 s each on 16 vCPUs (AMD EPYC, Intel Xeon).", "HSE06 single point, 4 runs (160 atoms): 426 to 671 s each on 16 vCPUs (AMD EPYC)."]}